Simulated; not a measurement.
{"formula": "Ba2MgPtO6", "space_group": "Fm-3m", "property": "relaxed structure and formation energy", "method": {"name": "r²SCAN", "program": "our DFT code", "known_error": "On oxides and halides in our tests, it missed measured formation enthalpies by 0.07 eV per atom and volumes by 1% on average. Its competing phases and elements may have used any of our builds. Put on one zero, their energies agreed within 0.13 meV per atom in nine of ten, but about one magnetic run in fifty ended in another state."}, "notes": ["A learned potential took the relaxation's first steps, and DFT finished it. No distortion of lower symmetry was looked for, except any that an order of spins or orbitals brings, so the crystal may be unstable against one.", "The values with spin–orbit coupling rest on a further run, with no atom moved and the spins started along c. All the others leave it out. In our tests on six compounds, our DFT code and VASP differed by 0.01 eV per atom on average in the coupling's effect on the formation energy.", "The hull is built from a list of measured and predicted phases of these elements, in the same method. Most of those were relaxed by a learned potential and then loosely by DFT, which in a few left the potential's cell as it was.", "In our tests the cohesive energies of 22 transition metals missed by 0.4 eV per atom on average, and a compound carries its elements' errors in proportion.", "The formation energy is relative to bcc Ba, hcp Mg, fcc Pt and O₂ molecules.", "Our list of phases has no other structure of this formula, so none was compared.", "Without a U, r²SCAN can turn an insulating oxide or halide with moments into a metal.", "The magnetic orders were compared without spin–orbit coupling, which is strong on Pt, and can change which is lowest.", "r²SCAN can give a metal moments that are too large, or that the real one lacks, and can choose the wrong order."], "caution": "Some of these results are doubtful; see the notes after them.", "structure": {"cell": {"a": 8.09}, "sites": [["Ba", "8c", 0.25, 0.25, 0.25], ["Mg", "4a", 0, 0, 0], ["Pt", "4b", 0.5, 0.5, 0.5], ["O", "24e", 0.2579, 0, 0]], "relaxed_in": "r²SCAN", "before_relaxation": {"source": "a calculated one from the Alexandria database", "space_group": "Fm-3m", "cell": {"a": 8.198}, "sites": [["Ba", "8c", 0.25, 0.25, 0.25], ["Mg", "4a", 0, 0, 0], ["Pt", "4b", 0.5, 0.5, 0.5], ["O", "24e", 0.257, 0, 0]]}}, "values": {"formation_energy_eV_per_atom": -2.102, "energy_above_hull_meV_per_atom": 0, "cohesive_energy_eV_per_atom": 4.95, "band_gap_eV": 0.0, "states_at_fermi_level_per_eV_per_atom": 0.29, "unenhanced_sommerfeld_coefficient_mJ_per_K2_per_mol_of_atoms": 0.67, "density_g_per_cm3": 7.4, "volume_Å3_per_atom": 13.24, "magnetic_order": "ferromagnetic", "kind_of_order_is_decided_in_this_method": true, "net_moment_μB_per_formula_unit": 2.0, "formation_energy_with_spin_orbit_eV_per_atom": -2.119, "band_gap_with_spin_orbit_eV": 0.0, "states_at_fermi_level_with_spin_orbit_per_eV_per_atom": 0.33, "dimensions_of_bonding": 3, "is_polar": false, "nearest_neighbours_Å": {"Pt–O": 1.96, "Mg–O": 2.09, "Ba–O": 2.86}, "neighbours": {"Ba": "12 O at 2.86 Å [BaO₁₂ cuboctahedron]", "Mg": "6 O at 2.09 Å [MgO₆ octahedron]", "Pt": "6 O at 1.96 Å [PtO₆ octahedron]", "O": "1 Pt at 1.96 Å, 1 Mg at 2.09 Å and 4 Ba at 2.86 Å"}, "shortest_distances_of_other_pairs_Å": {"Ba–Mg": 3.5, "Ba–Pt": 3.5}, "lowest_mixture_of_other_formulas": [{"formula": "Ba3MgPt2O9", "space_group": "P6_3/mmc", "share_of_atoms": 0.75, "formation_energy_eV_per_atom": -1.988, "structure_is_by_analogy": true}, {"formula": "BaO2", "space_group": "I4/mmm", "share_of_atoms": 0.15, "formation_energy_eV_per_atom": -2.087, "structure_is_from": "the Materials Project"}, {"formula": "MgO", "space_group": "Fm-3m", "share_of_atoms": 0.1, "formation_energy_eV_per_atom": -2.973, "structure_is_from": "the Materials Project"}], "energy_above_that_mixture_meV_per_atom": -1}, "notes_on_the_results": {"notes": ["The states at the Fermi level are averaged over about 0.1 eV. Its bands overlap so little that this average may be what gives it most of them, so they and the Sommerfeld coefficient are only rough.", "Through its 12 O, Ba shares faces with 6 Ba, 4 Mg and 4 Pt, and corners with 12 Ba. Through its 6 O, Mg shares faces with 8 Ba, and corners with 6 Pt. Through its 6 O, Pt shares faces with 8 Ba, and corners with 6 Mg.", "The relaxed crystal is itself among the listed phases, one from Alexandria.", "It has no gap, as the valence and conduction bands overlap, by at least 0.03 eV.", "With spin–orbit coupling it has no gap, as the valence and conduction bands, of both spins together, overlap by at least 0.04 eV. Without it there is none, as they overlap by at least 0.03 eV. The two overlaps come from different k-points, so a change in them needn't all be the coupling's.", "By the formula's charges, its Pt has four 5d electrons, and in an octahedron spin–orbit coupling usually leaves such an ion with no moment (J = 0). So the real crystal may well have no moments on Pt, and no order of them. In our tests K₂OsBr₆ and Ba₂YIrO₆ kept their moments even with the coupling, though both are really non-magnetic (Warzanowski et al., doi:10.1103/PhysRevB.108.125120, 2023; and Hammerath et al., arXiv:1707.06027, 2017)."]}, "run_times": {"relaxation_and_ground_state": ["The learned potential PET-MAD, first guess at the structure, which DFT may not use (10 atoms): 14 s on 4 vCPUs (AMD EPYC).", "Our DFT code, r²SCAN single point, 14 runs: from 5 s (10 atoms, 5×5×5 k-mesh, light settings) to 14 s (10 atoms, 1,024 k-points, spin-polarised) on 4 vCPUs (AMD EPYC), summing to 2.3 min.", "Our DFT code, r²SCAN single point, 3 runs (spin-polarised): from 12 s (40 atoms, 64 k-points, light settings) to 38 s (40 atoms, 256 k-points) on 16 vCPUs (AMD EPYC), summing to 70 s.", "Our DFT code, r²SCAN relaxation, 4 runs (spin-polarised): from 8 s (10 atoms, 7×7×7 k-mesh, 4 steps) to 52 s (40 atoms, 256 k-points, 4 steps) on 16 vCPUs (AMD EPYC), summing to 89 s.", "Our DFT code, r²SCAN relaxation (20 atoms, 196 k-points, spin-polarised, 5 steps): 5.0 min on 16 vCPUs (AMD EPYC).", "Our DFT code, r²SCAN single point, 2 runs (20 atoms, 392 k-points, spin-polarised): 1.7 min each on 16 vCPUs (AMD EPYC).", "Our DFT code, r²SCAN single point with band energies, 3 runs (10 atoms, 9×9×9 k-mesh, spin-polarised): from 10 s (bands at 41 k-points) to 15 s (bands at 72 k-points) on 16 vCPUs (AMD EPYC), summing to 37 s.", "Our DFT code, r²SCAN single point with band energies, 2 runs (10 atoms, 9×9×9 k-mesh, spin-polarised): 15 s (bands at 3 k-points) and 17 s (bands at 27 k-points) on 4 vCPUs (AMD EPYC).", "Our DFT code, r²SCAN single point with density of states (10 atoms, 5×5×5 k-mesh, 10×10×10 k-mesh for the density of states, spin-polarised): 15 s on 4 vCPUs (AMD EPYC).", "Our DFT code, r²SCAN+SOC single point with density of states (10 atoms, 5×5×5 k-mesh, 10×10×10 k-mesh for the density of states): 18 s on 16 vCPUs (AMD EPYC).", "Our DFT code, r²SCAN+SOC single point with band energies (10 atoms, 5×5×5 k-mesh, bands at 14 k-points): 24 s on 4 vCPUs (AMD EPYC).", "Together these used 3.4 vCPU-hours."]}}